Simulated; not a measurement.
{"formula": "RbNaInF5", "space_group": "C2/c", "property": "refractive index and optical absorption", "method": {"name": "r²SCAN by independent particles, moved to HSE06's gap, without excitons, local fields, phonons or spin–orbit coupling", "program": "dft", "known_error": "In our tests on 54 crystals with direct gaps over 1.2 eV, it missed the refractive index measured below the gap by 3% on average, while Abbe numbers were about a quarter too high, and absorption near the edge was often only half the measured."}, "notes": ["The onsets rest on HSE06's gap, which is too narrow in such halides, and leave out excitons, which lower a real edge and so take back part of that error. In our tests on five, that gap lay from 1.5 eV under the measured edge of absorption to 0.3 above it.", "The remaining notes are on the crystal's structure and ground state.", "The gap of a halide in r²SCAN is typically 25 to 35% too narrow, by our tests."], "values": {"refractive_index_at_long_wavelengths": 1.39, "electronic_permittivity": 1.93, "refractive_index_at_589_nm": 1.4, "refractive_index_at_589_nm_by_polarisation": {"at 6° from c": 1.39, "nearly perpendicular to the bc plane": 1.4, "along b": 1.4}, "birefringence_at_long_wavelengths": 0.01, "birefringence_at_589_nm": 0.01, "abbe_number": 84, "onset_of_direct_absorption_at_1_per_μm_eV": 7.51, "onset_above_band_gap_eV": 0.32, "onset_of_direct_absorption_at_10_per_μm_eV": 8.1, "direct_absorption_at_589_nm_per_μm": 0, "efficiency_of_an_ideal_solar_cell_0.5_μm_thick_by_direct_absorption_percent": 0.0}, "structure": {"cell": {"a": 7.158, "b": 10.484, "c": 8.038, "beta": 108.89}, "sites": [["Rb", "4e", 0, 0.3348, 0.25], ["Na", "4e", 0, 0.6814, 0.25], ["In", "4a", 0, 0, 0], ["F", "4e", 0, 0.062, 0.25], ["F", "8f", 0.0883, 0.1833, 0.5843], ["F", "8f", 0.2074, 0.4463, 0.9356]], "relaxed_in": "r²SCAN", "starting_structure": "a calculated one from the Alexandria database"}, "ground_state": {"method": "r²SCAN", "program": "dft", "energy_above_hull_meV_per_atom": 43, "magnetic_order": "none"}, "notes_on_the_results": {"notes": ["Every transition is moved up by 1.32 eV, which makes the least direct gap 7.25 eV, as in HSE06. The band gap in HSE06 is 7.19 eV, and without phonons nothing is absorbed between the two.", "The transition across r²SCAN's least direct gap, at Γ, is forbidden or nearly so: its Kane energy 2|p|²/m is under 0.01 eV. The first transition at that point whose mean Kane energy is 1 eV or more lies 0.26 eV higher.", "The polarisations' onsets lie close together: their spread, from where one reaches 1 per μm to where all do, is 0.06 eV.", "Up to 14 eV, the mean ε₂, smoothed by 0.1 eV, has peaks of 0.86 at 8.8 eV, 0.88 at 10.4 eV, 0.93 at 11.6 eV and 1.4 at 13.2 eV."]}, "run_times": {"this_property": ["HSE06 single point with band energies (16 atoms, 3×3×3 k-mesh, bands at 5 k-points): 23 s on 16 vCPUs (Intel Xeon).", "r²SCAN single point with independent-particle optics (16 atoms, 63 k-points, 128 bands, k·p interpolation between the k-points): 1.7 min on 4 vCPUs (Intel Xeon).", "r²SCAN single point with independent-particle optics (16 atoms, 63 k-points, 1 k-point for the optics, 38 empty bands): 37 s on 4 vCPUs (Intel Xeon).", "Together these used 15 vCPU-minutes."]}}